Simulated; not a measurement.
{"formula": "C18H16", "space_group": "P2_1/c", "property": "band gap", "method": {"name": "HSE06, without phonons or spin–orbit coupling, but for the values that name the coupling", "program": "dft", "known_error": "In our tests on crystals of molecules or rare-gas atoms, HSE06's gap was 2 to 4.6 eV narrower than our G₀W₀'s and 3.8 narrower than one measured band gap, though 0.3 above one edge of absorption."}, "notes": ["Coordinates of k are in the reciprocal axes of the conventional cell."], "values": {"band_gap_eV": 4.21, "gap_type": "indirect", "valence_top_at": "zone-boundary point k = (0, 0.5, 0)", "conduction_bottom_at": "Γ", "least_direct_gap_eV": 4.44, "least_direct_gap_at": "Γ", "band_gap_with_spin_orbit_eV": 4.21}, "structure": {"cell": {"a": 7.382, "b": 4.788, "c": 16.6, "beta": 95.44}, "sites": [["C", "4e", 0.0454, 0.2172, 0.0854], ["C", "4e", 0.0445, 0.5817, 0.9761], ["C", "4e", 0.107, 0.1295, 0.8208], ["C", "4e", 0.1116, 0.5791, 0.3792], ["C", "4e", 0.2493, 0.5944, 0.9756], ["C", "4e", 0.2701, 0.2309, 0.7967], ["C", "4e", 0.2776, 0.6851, 0.4135], ["C", "4e", 0.436, 0.1249, 0.8306], ["C", "4e", 0.4404, 0.5844, 0.3891], ["H", "4e", -0.0214, 0.2154, 0.7945], ["H", "4e", 0.1356, 0.1744, 0.6318], ["H", "4e", 0.1308, 0.064, 0.0574], ["H", "4e", 0.2689, 0.103, 0.2524], ["H", "4e", 0.3059, 0.1074, 0.4591], ["H", "4e", 0.3182, 0.6475, 0.0353], ["H", "4e", 0.4307, 0.1666, 0.0843], ["H", "4e", 0.4386, 0.7099, 0.6884]], "relaxed_in": "r²SCAN+rVV10", "starting_structure": "a measured one from the Crystallography Open Database"}, "ground_state": {"method": "r²SCAN+rVV10", "program": "dft", "energy_above_hull_meV_per_atom": 141, "band_gap_eV": 3.38, "magnetic_order": "none"}, "notes_on_the_results": {"notes": ["Spin–orbit coupling doesn't change the gap in r²SCAN on this structure, and so is taken not to change HSE06's.", "The remaining notes are on the crystal's structure and ground state.", "Its volume ends 7% smaller than in the measured structure from which it began. The calculation leaves out thermal and zero-point expansion."]}, "run_times": {"this_property": ["HSE06 single point with band energies (68 atoms, 12 k-points, bands at 8 k-points): 23 s on 16 vCPUs (AMD EPYC).", "r²SCAN single point, 2 runs (68 atoms): 4 s (18 k-points) and 7 s (70 k-points) on 16 vCPUs (AMD EPYC).", "r²SCAN single point with band energies, 2 runs (68 atoms, 18 k-points): 6 s (bands at 21 k-points) and 9 s (bands at 51 k-points) on 16 vCPUs (AMD EPYC).", "r²SCAN+SOC single point with band energies (68 atoms, 18 k-points, with a search for the band edges over many further k-points): 14 s on 16 vCPUs (AMD EPYC).", "Together these used 17 vCPU-minutes.", "Of these, the runs added for a study of the band edges with spin–orbit coupling (methods run: r²SCAN, r²SCAN+SOC) used 11 vCPU-minutes.", "A calculation may also rest on runs that weren't added for it."]}}